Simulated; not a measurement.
{"formula": "Li4RhOsO6", "space_group": "C2", "property": "magnetic ordering temperature, exchange couplings and magnons", "method": {"name": "r²SCAN fit to collinear orders' energies, with a classical Monte Carlo", "program": "The DFT code and UppASD 6.0.2", "known_error": "On insulators in our tests, it came within a quarter of the measured ordering temperature for 8 of 17, and was mostly too high."}, "notes": ["The couplings are from the energies of collinear orders, with the relaxed crystal held. 10 runs were made, in cells of up to 24 atoms. The k-meshes have 42 to 48 points.", "They are fitted to E = −Σ J e·e over pairs of unit vectors, so a positive J favours parallel spins. There are 5 couplings, out to 6.6 Å, which take in those of longer bonds. They have as many terms as there are energies, so nothing tests the fit.", "The magnons are from linear spin-wave theory without anisotropy.", "The Curie–Weiss temperature is much rougher than an ordering temperature, and can have the wrong sign where couplings compete.", "A coupling's neighbours are the number of such pairs that an atom of its first site has, on average.", "With the same couplings, quantum spins S would have mean-field and Curie–Weiss temperatures (S + 1)/S times as large as these classical ones.", "The values leave out spin–orbit coupling.", "The remaining notes are on the crystal's structure and ground state.", "With spin–orbit coupling a gap in r²SCAN is usually too narrow, so it needn't be nearer the real one than the gap without.", "The magnetic orders were compared without spin–orbit coupling, which is strong on Os, and can change which is lowest.", "r²SCAN can choose the wrong magnetic order, or give one to a crystal that really has none."], "caution": "The crystal's structure or ground state is in some doubt; see the notes after the results.", "structure": {"cell": {"a": 5.108, "b": 8.832, "c": 5.101, "beta": 109.56}, "sites": [["Li", "2a", 0, 0, 0], ["Li", "2a", 0, 0.3203, 0], ["Li", "2a", 0, 0.6681, 0], ["Li", "2b", 0, 0.1622, 0.5], ["Rh", "2b", 0, 0.8292, 0.5], ["Os", "2b", 0, 0.496, 0.5], ["O", "4c", 0.2337, 0.6568, 0.7377], ["O", "4c", 0.2407, 0.4925, 0.2669], ["O", "4c", 0.2431, 0.3385, 0.7355]], "relaxed_in": "r²SCAN", "starting_structure": "a calculated one from the Open Quantum Materials Database"}, "values": {"neel_temperature_K": 14, "mean_field_temperature_K": 19, "curie_weiss_temperature_K": -3.8, "model_keeps_the_order": true, "magnon_bandwidth_meV": 4.0, "fastest_magnon_speed_km_per_s": 1.6, "slowest_magnon_speed_km_per_s": 0.7, "mean_spins_with_what_they_induce_μB": {"Os": 3.0}, "chief_couplings": [{"pair": "Os–Os", "distance_Å": 5.1, "neighbours": 2, "spins": "opposed", "J_meV": -0.58}, {"pair": "Os–Os", "distance_Å": 5.1, "neighbours": 2, "spins": "parallel", "J_meV": 0.47}, {"pair": "Os–Os", "distance_Å": 5.1, "neighbours": 4, "spins": "parallel", "J_meV": 0.26}, {"pair": "Os–Os", "distance_Å": 5.89, "neighbours": 2, "spins": "opposed", "J_meV": -1.02}, {"pair": "Os–Os", "distance_Å": 6.58, "neighbours": 4, "spins": "opposed", "J_meV": 0.05}]}, "ground_state": {"method": "r²SCAN", "program": "dft", "energy_above_hull_meV_per_atom": 0, "magnetic_order": "antiferromagnetic"}, "notes_on_the_results": {"notes": ["All of one atom's couplings add up to: Os +4.97 meV. In such a sum each counts as positive where it favours this order. In the model, parallel spins lie 3.0 meV per spin above this order, with the structure held.", "In the model this order is stable against every small turn, so no spiral, canting or other order lies lower.", "The remaining notes are on the crystal's structure and ground state.", "Without a U, the gap in r²SCAN of a compound with moments on an open d shell can be several times too narrow."]}, "run_times": {"this_property": ["r²SCAN single point, 6 runs (24 atoms, spin-polarised): from 23 s (42 k-points) to 2.1 min (48 k-points) on 4 vCPUs (Intel Xeon), summing to 7.2 min.", "r²SCAN single point, 4 runs (24 atoms, 48 k-points, spin-polarised): 13 to 18 s each on 16 vCPUs (Intel Xeon), summing to 63 s.", "UppASD, classical Heisenberg Monte Carlo temperature scan with the model's ground state and spin waves (2 spins and 14 couplings per cell, supercells of some thousands of spins): 24 s on 16 vCPUs (AMD EPYC).", "Together these used 52 vCPU-minutes."]}}